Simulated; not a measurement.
{"formula": "SiTeS", "space_group": "P2_1/c", "property": "lattice thermal conductivity", "of": {"temperature_K": 300}, "method": {"name": "the phonons' Boltzmann equation with three-phonon, four-phonon and isotope scattering, and wave-like tunnelling between branches, on forces from r²SCAN+rVV10", "program": "The DFT code, phono3py 4.13 and FourPhonon 1.3, with our own scripts for the force constants", "known_error": "In our test of r²SCAN+rVV10 near 300 K on 14 crystals of layers or chains, and none of molecules, it was typically a factor of 1.4 from the measured value, and mostly too high."}, "notes": ["Te and S are ordered here on sites with like surroundings, over which a real sample may mix them at random. The conductivity is the ordered model's. Scattering by disorder is left out, so the disordered alloy's may be several times lower, above all where it mixes unlike masses.", "The conductivity is a mean over directions, for the perfect lattice as it is at 0 K, whether or not that survives to this temperature.", "The force constants were fitted to the forces in 118 randomly displaced supercells, with Born charges found by perturbation theory with r²SCAN.", "Across weak bonds the value is the least sure: in three layered crystals, other random supercells moved it by 11 to 24%, and the ratio of the best direction to the worst by up to 37%.", "The strongest bonds set the cubic forces' share, which says little of a loosely held atom.", "The carriers' medians are weighted by the heat that each mode carries, and that of the free path needn't be the product of the other two. These medians follow whichever modes still carry the heat, so more scattering can raise them.", "The carriers' speed along a direction is only its part that way, and the figures that name no direction are of the mean.", "Branches are counted from the lowest at each wavevector.", "The phonons' mesh has 729 wavevectors, and a listed mode's share of the heat is that of all its equivalent wavevectors together. The modes nearest Γ also stand for the longer waves that the mesh misses, so their shares, and those of the lowest frequencies, depend on the mesh. The four-phonon rates are sampled at random, so the lifetime and share of a mode that is scattered mostly that way can be far off.", "Tunnelling between branches is in the conductivity, and is left out of the shares of the heat and of the medians.", "The grains' walls are taken to scatter every phonon. The values by axis within one grain have the bulk crystal's tunnelling.", "Wavevectors q are in the reciprocal axes of the conventional cell.", "The values leave out spin–orbit coupling.", "The remaining notes are on the crystal's structure and ground state.", "The gap in r²SCAN+rVV10 is typically 20 to 30% too narrow, by our tests."], "caution": "Some of these results are doubtful; see the notes after them.", "structure": {"cell": {"a": 7.453, "b": 7.688, "c": 6.668, "beta": 113.81}, "sites": [["Si", "4e", 0.1302, 0.1245, 0.1346], ["Te", "4e", 0.2853, 0.1142, 0.5475], ["S", "4e", 0.1845, 0.6217, 0.5176]], "relaxed_in": "r²SCAN+rVV10", "starting_structure": "a calculated one, made by putting other elements into a structure from the Materials Project or the Crystallography Open Database and relaxing it with the learned potential PET-OMat"}, "values": {"conductivity_W_per_m_K": 1.9, "conductivity_by_axis_W_per_m_K": {"a": 1.0, "b": 1.7, "c": 3.2}, "principal_conductivities_W_per_m_K": [0.79, 1.7, 3.2], "isotopically_pure_conductivity_W_per_m_K": 1.9, "conductivity_in_100_nm_grains_W_per_m_K": 1.4, "conductivity_by_axis_within_one_100_nm_grain_W_per_m_K": {"a": 0.76, "b": 1.3, "c": 2.4}, "frequency_below_which_heat_is_carried_in_100_nm_grains_cm-1": {"50%": 36, "90%": 352}, "percent_of_heat_by_the_lowest_three_branches_in_100_nm_grains": 61, "lattice_thermal_diffusivity_mm2_per_s": 1.5, "isochoric_heat_capacity_MJ_per_m3_K": 1.23, "heat_carriers": {"median_free_path_nm": 23, "median_speed_km_per_s": 1.7, "median_lifetime_ps": 13, "percent_of_heat_capacity_that_carries_half_the_heat": 2.1}, "heat_carriers_along_the_best_direction": {"median_speed_km_per_s": 1.5, "median_lifetime_ps": 12, "percent_of_heat_capacity_that_carries_half_the_heat": 1.7}, "heat_carriers_along_the_worst_direction": {"median_speed_km_per_s": 1.2, "median_lifetime_ps": 17, "percent_of_heat_capacity_that_carries_half_the_heat": 0.48}, "frequency_below_which_heat_is_carried_cm-1": {"50%": 30, "90%": 336}, "percent_of_heat_by_frequency_cm-1": {"0 to 50": 71, "50 to 100": 12, "100 to 150": 5, "150 to 200": 1, "200 to 250": 0, "250 to 300": 0, "300 to 350": 2, "350 to 400": 4, "over 400": 4}, "percent_of_heat_by_branch": {"1": 27, "2": 22, "3": 20, "4": 2, "5": 1, "6": 1, "7 to 36": 27}, "modes_that_carry_the_most_heat": [{"branch": 3, "at": "q = (1/9, 0, −1/9)", "equivalent_wavevectors": 2, "frequency_cm-1": 20, "speed_km_per_s": 3.4, "lifetime_ps": 47, "percent_of_heat": 2.0}, {"branch": 3, "at": "q = (0, 0, 1/9)", "equivalent_wavevectors": 2, "frequency_cm-1": 21, "speed_km_per_s": 3.5, "lifetime_ps": 40, "percent_of_heat": 1.8}, {"branch": 3, "at": "q = (0, 1/9, 1/9)", "equivalent_wavevectors": 4, "frequency_cm-1": 24, "speed_km_per_s": 3.2, "lifetime_ps": 28, "percent_of_heat": 1.7}, {"branch": 3, "at": "q = (0, 1/9, 0)", "equivalent_wavevectors": 2, "frequency_cm-1": 15, "speed_km_per_s": 2.9, "lifetime_ps": 58, "percent_of_heat": 1.4}, {"branch": 2, "at": "q = (1/9, 1/9, −1/9)", "equivalent_wavevectors": 4, "frequency_cm-1": 15, "speed_km_per_s": 2.1, "lifetime_ps": 52, "percent_of_heat": 1.4}, {"branch": 1, "at": "q = (1/9, 1/9, 0)", "equivalent_wavevectors": 4, "frequency_cm-1": 10, "speed_km_per_s": 2.2, "lifetime_ps": 45, "percent_of_heat": 1.2}, {"branch": 3, "at": "q = (1/9, 1/9, −1/9)", "equivalent_wavevectors": 4, "frequency_cm-1": 25, "speed_km_per_s": 3.1, "lifetime_ps": 20, "percent_of_heat": 1.1}, {"branch": 3, "at": "q = (1/9, 1/9, 0)", "equivalent_wavevectors": 4, "frequency_cm-1": 16, "speed_km_per_s": 2.7, "lifetime_ps": 28, "percent_of_heat": 1.1}], "heat_capacity_weighted_anharmonic_linewidth_percent_of_frequency": 1.3, "cubic_forces_at_classical_thermal_displacements_percent_of_harmonic": 17, "four_phonon_percent_of_heat_carrying_phonons_scattering": 16, "tunnelling_percent_of_conductivity": 3}, "ground_state": {"method": "r²SCAN+rVV10", "program": "dft", "energy_above_hull_meV_per_atom": 28, "magnetic_order": "none"}, "notes_on_the_results": {"notes": ["The direction of the lowest principal value lies 6° from the normal to b and c.", "The conductivity would be 22% higher without four-phonon scattering, and 5% lower in the relaxation-time approximation.", "Our own correction for the longest sound waves, which phono3py's mesh samples poorly, gives 9% of the conductivity.", "Tunnelling isn't calculated again for the mean values without four-phonon scattering, with one isotope of each element and in grains, but is held at 0.06 W/(m K).", "By the fitted force constants, the lowest optical mode at Γ is 44 cm⁻¹, with 90% of its kinetic energy on Te; and the lowest mode of the waves that double the cell, at q = (1/2, 0, 0), is 12 cm⁻¹, moving the atoms mostly along b, with 68% of its kinetic energy on Te, 17% on S and 15% on Si. Under 40 cm⁻¹ the fit can be off by tens of cm⁻¹, and can hide a weak instability.", "In its harmonic spectrum, by frozen waves, a mode at Γ or on the zone's boundary is too soft, beside the calculation's noise, to be sure of its frequency or that it's real.", "The remaining notes are on the crystal's structure and ground state.", "The crystal's relaxation moved far from the starting structure."]}, "run_times": {"this_property": ["Drawing of randomly displaced supercells: 2 s on 4 vCPUs (AMD EPYC).", "r²SCAN+rVV10 single point, 122 runs: from 7 s (60 atoms, 4 k-points) to 47 s (60 atoms, 18 k-points) on 16 vCPUs (AMD EPYC), summing to 30 min.", "r²SCAN DFPT permittivity and Born charges with their ground state (12 atoms, 48 k-points, further k-points of its own for the field's response): 4 s on one H100 GPU.", "phono3py and FourPhonon, phonon Boltzmann transport with three-phonon scattering and randomly sampled four-phonon processes, after a fit of force constants to given forces (12 atoms, 729 three-phonon q-points): 6.9 min on 16 vCPUs (AMD EPYC).", "Together these used 9.8 vCPU-hours and 4 s of an H100."]}}